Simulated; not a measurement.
{"formula": "Na2Sr3ThS6", "space_group": "C2/m", "property": "electric field gradients and quadrupole couplings", "method": {"name": "r²SCAN+rVV10", "program": "dft", "known_error": "In our tests on 74 crystals, 83 quadrupole couplings of various elements lay typically 10% from the measured ones, and within 25% four times in five, though small ones can be far off."}, "notes": ["The gradients are for atoms at rest. Vzz is the tensor's principal value of largest size. A coupling is the size of eQVzz/h, for the isotope's tabulated quadrupole moment Q (Stone, IAEA, INDC(NDS)-0833, 2021). A site's number counts its element's sites in the structure's order.", "Spin–orbit coupling is left out, which can move the gradients at and beside Th. In our tests it moved some heavy elements' by next to nothing, and Bi's in Bi₂Se₃ by over half.", "We haven't compared a gradient at Th with measurement, so the known error doesn't cover it.", "The remaining notes are on the crystal's structure and ground state.", "The gap in r²SCAN+rVV10 is typically 20 to 30% too narrow, by our tests."], "caution": "Some of these results are doubtful; see the notes after them.", "values": {"sites": {"Na": {"Vzz_1e21_V_per_m2": 0.168, "asymmetry": 0.26, "Vzz_axis": "at 56° to its shortest bond (to S)", "isotope": "23Na", "quadrupole_coupling_size_MHz": 0.422, "highest_NQR_line_MHz": 0.213}, "Sr1": {"Vzz_1e21_V_per_m2": 4.18, "asymmetry": 0.74, "isotope": "87Sr", "quadrupole_coupling_size_MHz": 30.8, "highest_NQR_line_MHz": 4.89}, "Sr2": {"Vzz_1e21_V_per_m2": -2.31, "asymmetry": 0.19, "isotope": "87Sr", "quadrupole_coupling_size_MHz": 17.0, "highest_NQR_line_MHz": 2.82}, "Th": {"Vzz_1e21_V_per_m2": -3.18, "asymmetry": 0.61, "isotope": "229Th", "quadrupole_coupling_size_MHz": 239, "highest_NQR_line_MHz": 67.5}, "S1": {"Vzz_1e21_V_per_m2": -0.4, "asymmetry": 0.92, "isotope": "33S", "quadrupole_coupling_size_MHz": 0.676, "highest_NQR_line_MHz": 0.383}, "S2": {"Vzz_1e21_V_per_m2": 0.25, "asymmetry": 0.91, "isotope": "33S", "quadrupole_coupling_size_MHz": 0.417, "highest_NQR_line_MHz": 0.235}}}, "structure": {"cell": {"a": 7.225, "b": 12.5, "c": 7.179, "beta": 109.43}, "sites": [["Na", "4g", 0, 0.1652, 0], ["Sr", "2c", 0, 0, 0.5], ["Sr", "4h", 0, 0.3281, 0.5], ["Th", "2b", 0, 0.5, 0], ["S", "4i", 0.2642, 0, 0.241], ["S", "8j", 0.2392, 0.3409, 0.2399]], "relaxed_in": "r²SCAN+rVV10", "starting_structure": "a calculated one from the Alexandria database"}, "ground_state": {"method": "r²SCAN+rVV10", "program": "dft", "energy_above_hull_meV_per_atom": 14, "magnetic_order": "none"}, "notes_on_the_results": {"notes": ["Where the asymmetry is near 1, Vzz's sign and axis say little."]}, "run_times": {"this_property": ["r²SCAN+rVV10 single point with electric field gradients (12 atoms, 150 k-points): 13 s on 16 vCPUs (AMD EPYC)."]}}